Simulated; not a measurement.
{"formula": "PdAuF6", "space_group": "P2_1/c", "property": "relaxed structure and formation energy", "method": {"name": "r²SCAN+rVV10", "program": "dft", "known_error": "On layered crystals in our tests, it missed measured formation enthalpies by 0.08 eV per atom and volumes by 1.9% on average; but in 131 F-rich crystals, r²SCAN+rVV10, mostly without a U, made every volume smaller than the measured one, by 6% on average. Its competing phases and elements may have used any of our builds. Put on one zero, their energies agreed within 0.13 meV per atom in nine of ten, but about one magnetic run in fifty ended in another state."}, "notes": ["A learned potential took the relaxation's first steps, and DFT finished it. No distortion of lower symmetry was looked for, except any that an order of spins or orbitals brings, so the crystal may be unstable against one.", "The values with spin–orbit coupling rest on a further run, with no atom moved and the spins started along c. All the others leave it out.", "The hull is built from a list of measured and predicted phases of these elements, in the same method. Most of those were relaxed by a learned potential and then loosely by DFT, which in a few left the potential's cell as it was.", "In our tests the cohesive energies of 22 transition metals missed by 0.4 eV per atom on average, and a compound carries its elements' errors in proportion.", "A label such as F1 counts that element's sites, in the structure's order.", "The formation energy is relative to fcc Pd (ferromagnetic in r²SCAN+rVV10, unlike the real metal; the moments lower that metal by about 10 meV per Pd atom), fcc Au and F₂ molecules.", "Without a U, the gap in r²SCAN+rVV10 of a compound with moments on an open d shell can be several times too narrow.", "With spin–orbit coupling a gap in r²SCAN+rVV10 is usually too narrow, so it needn't be nearer the real one than the gap without.", "r²SCAN+rVV10 can choose the wrong magnetic order, or give one to a crystal that really has none."], "values": {"formation_energy_eV_per_atom": -1.269, "energy_above_hull_meV_per_atom": 59, "cohesive_energy_eV_per_atom": 2.97, "band_gap_eV": 0.66, "gap_is_direct": false, "least_direct_gap_eV": 0.84, "density_g_per_cm3": 6.39, "volume_Å3_per_atom": 13.56, "magnetic_order": "antiferromagnetic", "kind_of_order_is_decided_in_this_method": true, "net_moment_μB_per_formula_unit": 0.0, "formation_energy_with_spin_orbit_eV_per_atom": -1.275, "band_gap_with_spin_orbit_eV": 0.52, "dimensions_of_bonding": 2, "is_polar": false, "nearest_neighbours_Å": {"Pd–F": 1.91, "Au–F": 2.08}, "neighbours": {"Pd": "6 F (2 at 1.91 and 4 at 1.94 Å) [PdF₆ octahedron]", "Au": "6 F (2 at 2.08, 2 at 2.14 and 2 at 2.51 Å)", "F1": "1 Pd at 1.91 Å and 1 Au at 2.51 Å (Pd–F–Au 138°)", "F2": "1 Pd at 1.94 Å and 1 Au at 2.14 Å (Pd–F–Au 126°)", "F3": "1 Pd at 1.94 Å and 1 Au at 2.08 Å (Pd–F–Au 129°)"}, "shortest_distances_of_other_pairs_Å": {"Pd–Au": 3.64}, "lowest_mixture_of_other_formulas": [{"formula": "AuF3", "space_group": "P6_122", "share_of_atoms": 0.5, "formation_energy_eV_per_atom": -1.153, "structure_is_from": "the Materials Project"}, {"formula": "PdF3", "space_group": "R-3", "share_of_atoms": 0.5, "formation_energy_eV_per_atom": -1.502, "structure_is_from": "our own calculations"}], "energy_above_that_mixture_meV_per_atom": 59}, "structure": {"cell": {"a": 4.947, "b": 5.332, "c": 10.068, "beta": 125.22}, "sites": [["Pd", "2a", 0, 0, 0], ["Au", "2d", 0.5, 0, 0.5], ["F", "4e", 0.063, 0.0683, 0.2025], ["F", "4e", 0.2419, 0.6873, 0.0831], ["F", "4e", 0.4143, 0.1692, 0.0801]], "relaxed_in": "r²SCAN+rVV10", "before_relaxation": {"source": "a calculated one from the Alexandria database", "space_group": "P2_1/c", "cell": {"a": 5.38, "b": 5.744, "c": 9.564, "beta": 124.07}, "sites": [["Pd", "2a", 0, 0, 0], ["Au", "2d", 0.5, 0, 0.5], ["F", "4e", 0.1138, 0.0303, 0.2372], ["F", "4e", 0.233, 0.7033, 0.0616], ["F", "4e", 0.366, 0.1802, 0.061]]}}, "notes_on_the_results": {"notes": ["Through its 6 F, Pd shares corners with 6 Au. Through its 6 F, Au shares corners with 6 Pd.", "The strongest bonds, judged by their lengths, form layers, and the shortest contact between those is Au–F at 2.51 Å.", "Another structure of this formula, one built by analogy with a form of AgPdF₆, in space group P-1, lies 10 meV per atom below the crystal. That structure has a formation energy of −1.278 eV per atom and 13.2 Å³ per atom, and is listed with 8 atoms in its primitive cell. On its own mesh of k-points, that structure's gap is 0.5 eV in r²SCAN+rVV10 (a full calculation may find another magnetic order, and a gap that differs by about 1 eV).", "The band gap is indirect, from the zone-boundary point k = (0.5, 0, −1) to the zone-boundary point k = (0, 0, 0.5). The least direct gap lies at Γ. Here k is in the reciprocal axes of the conventional cell."]}, "run_times": {"relaxation_and_ground_state": ["The learned potential PET-MAD, first guess at the structure, which DFT may not use (16 atoms): 14 s on 4 vCPUs (AMD EPYC).", "r²SCAN+rVV10 single point, 2 runs (16 atoms): 12 s (90 k-points, light settings) and 26 s (36 k-points, spin-polarised) on 4 vCPUs (Intel Xeon).", "r²SCAN+rVV10 single point, 22 runs (spin-polarised): from 7 s (16 atoms, 90 k-points, light settings) to 56 s (32 atoms, 50 k-points, light settings) on 16 vCPUs (Intel Xeon), summing to 7.8 min.", "r²SCAN+rVV10 relaxation, 4 runs (16 atoms, spin-polarised): from 23 s (90 k-points, 5 steps) to 67 s (168 k-points, 11 steps) on 16 vCPUs (Intel Xeon), summing to 2.5 min.", "r²SCAN+rVV10 single point with band energies, 4 runs (16 atoms, spin-polarised): from 15 s (180 k-points, bands at 34 k-points) to 96 s (180 k-points, bands at 321 k-points) on 16 vCPUs, summing to 2.7 min.", "r²SCAN+rVV10+SOC single point with band energies, 2 runs (16 atoms, 60 k-points): 22 s (with a search for the band edges over many further k-points) and 56 s (bands at 15 k-points) on 16 vCPUs.", "Together these used 3.9 vCPU-hours."]}}